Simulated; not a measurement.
{"formula": "Ca2BiSb2", "space_group": "P4/mbm", "property": "relaxed structure and formation energy", "method": {"name": "r²SCAN+rVV10", "program": "dft"}, "notes": ["A learned potential took the relaxation's first steps, and DFT finished it. No distortion of lower symmetry was looked for, except any that an order of spins or orbitals brings, so the crystal may be unstable against one.", "The values with spin–orbit coupling rest on a further run, with no atom moved. All the others leave it out.", "The hull is built from a list of measured and predicted phases of these elements, in the same method. Most of those were relaxed by a learned potential and then loosely by DFT, which in a few left the potential's cell as it was.", "Without spin–orbit coupling, which lowers free atoms of Tl, Pb, Bi and Po, the cohesive energy is too high.", "The states at the Fermi level are averaged over about 0.1 eV.", "The formation energy is relative to fcc Ca, rhombohedral Bi and rhombohedral Sb."], "structure": {"cell": {"a": 8.425, "c": 4.245}, "sites": [["Ca", "4g", 0.1486, 0.6486, 0], ["Bi", "2b", 0, 0, 0.5], ["Sb", "4h", 0.3448, 0.8448, 0.5]], "relaxed_in": "r²SCAN+rVV10", "before_relaxation": {"source": "a calculated one from the Alexandria database", "space_group": "P4/mbm", "cell": {"a": 8.49, "c": 4.3}, "sites": [["Ca", "4g", 0.1504, 0.6504, 0], ["Bi", "2b", 0, 0, 0.5], ["Sb", "4h", 0.3472, 0.8472, 0.5]]}}, "values": {"formation_energy_eV_per_atom": -0.79, "energy_above_hull_meV_per_atom": 82, "cohesive_energy_eV_per_atom": 3.3, "band_gap_eV": 0.0, "states_at_fermi_level_per_eV_per_atom": 0.53, "unenhanced_sommerfeld_coefficient_mJ_per_K2_per_mol_of_atoms": 1.25, "density_g_per_cm3": 5.87, "volume_Å3_per_atom": 30.14, "magnetic_order": "none", "formation_energy_with_spin_orbit_eV_per_atom": -0.782, "band_gap_with_spin_orbit_eV": 0.0, "states_at_fermi_level_with_spin_orbit_per_eV_per_atom": 0.54, "dimensions_of_bonding": 3, "is_polar": false, "nearest_neighbours_Å": {"Ca–Sb": 3.16, "Bi–Sb": 3.19}, "neighbours": {"Ca": "6 Sb (2 at 3.16 and 4 at 3.33 Å), 1 Ca at 3.54 Å and 4 Bi at 3.85 Å", "Bi": "4 Sb at 3.19 Å and 8 Ca at 3.85 Å", "Sb": "6 Ca (2 at 3.16 and 4 at 3.33 Å) and 2 Bi at 3.19 Å"}, "shortest_distances_of_other_pairs_Å": {"Sb–Sb": 3.7}, "lowest_mixture_of_other_formulas": [{"formula": "CaSb", "space_group": "P-62m", "share_of_atoms": 0.8, "formation_energy_eV_per_atom": -1.09, "structure_is_by_analogy": true}, {"formula": "Bi", "share_of_atoms": 0.2}], "energy_above_that_mixture_meV_per_atom": 82}, "notes_on_the_results": {"notes": ["Another structure of this formula, one built by analogy with a form of Ba₂BiSb₂, in space group Immm, lies 39 meV per atom below the crystal. That structure has a formation energy of −0.829 eV per atom and 30.0 Å³ per atom, and is listed with 5 atoms in its primitive cell. On its own mesh of k-points, that structure's gap is zero in r²SCAN+rVV10.", "No moments survive from a start with parallel spins."], "on_the_method": {"known_error": "On compounds with a large volume per atom in our tests, it missed measured formation enthalpies by 0.06 eV per atom and volumes by 1.7% on average. Its competing phases and elements may have used any of our builds. Put on one zero, their energies agreed within 0.13 meV per atom in nine of ten, but about one magnetic run in fifty ended in another state."}}, "run_times": {"relaxation_and_ground_state": ["The learned potential PET-MAD, first guess at the structure, which DFT may not use (10 atoms): 16 s on 4 vCPUs (AMD EPYC).", "r²SCAN+rVV10 single point, 4 runs (10 atoms): from 17 s (108 k-points, spin-polarised, light settings) to 34 s (300 k-points) on 4 vCPUs (Intel Xeon), summing to 1.7 min.", "r²SCAN+rVV10 relaxation, 2 runs (10 atoms): 18 s (160 k-points, 7 steps) and 24 s (300 k-points, 5 steps) on 16 vCPUs (Intel Xeon).", "r²SCAN+rVV10 single point with band energies (10 atoms, 160 k-points, bands at 103 k-points): 17 s on 16 vCPUs (Intel Xeon).", "r²SCAN+rVV10 single point with density of states (10 atoms, 64 k-points, 512-point k-mesh for the density of states): 13 s on 16 vCPUs (Intel Xeon).", "r²SCAN+rVV10+SOC single point with density of states (10 atoms, 64 k-points, 512-point k-mesh for the density of states): 41 s on 16 vCPUs (Intel Xeon).", "Together these used 38 vCPU-minutes."]}}